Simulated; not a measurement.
{"fragment": "CF2C(O)CC(CF3)O", "formula": "C5O2F5", "face": "θ-CuAl₂(101)", "about": "Part of a network of reactions for the thermal atomic layer deposition of CuAl2 on itself. The slab was cut from the crystal at rev-vdW-DF2's lattice (a = 6.044, c = 4.870 Å), and is 6.3 Å thick, with its lowest 42% of atoms held and Al and Cu outermost. In rev-vdW-DF2 its surface energy is 20% above that of the lowest face that was tried, (001), at chemical potentials midway between those of the film's equilibria with its two neighbouring solids. In rev-vdW-DF2's tests of this slab with Cl, CO and an adatom, a finer k-mesh than the energies' moved an energy of adsorption by up to 0.03 eV (2.5%), a wider cell (where the site was the same) by 0.01 eV (1.1%), and more held layers by 0.11 eV (10.4%), where the percentages are of those energies' mean size. By rev-vdW-DF2's static energies this ending would take up more Al even at the film's Al-poor limit, so a lone fragment here binds to a face that would probably be partly covered. The film is taken to be this form of the crystal, though it may grow in another, or be amorphous.", "method": "Plane-wave PAW DFT. rev-vdW-DF2 made the structures and vibrations, from starts that learned potentials proposed, and r²SCAN+rVV10, optB88-vdW and RPBE are single points on those structures. optB88-vdW is close kin to rev-vdW-DF2, so their agreement shows little, and RPBE has no dispersion, so it binds large fragments too weakly. A star marks what is adsorbed. Each fragment is alone in its cell on a clean face, where a film that grows is crowded and rough. Energies are electronic, with no zero-point energy unless they say so. The slab is Al64Cu32, with its lowest 40 atoms held, in a cell of 1.88 nm² by 25 Å, with a dipole correction. Its k-mesh is 2×2 shifted for structures and 2×2 shifted for energies, which are extrapolated from a Gaussian smearing of 0.2 eV. Each energy had a search for lower electronic states. rev-vdW-DF2's also tested for a magnet, and the other methods have spin only where it found one. Free molecules and solids were relaxed in rev-vdW-DF2 too, in cells and meshes of their own, and each method has one cutoff for them and the slab. Atoms count as bonded within 1.22 times the sum of their covalent radii plus 0.1 Å, and hollows of different stacking aren't told apart. Wavenumbers are with the slab held still, so by the reduced mass the stretch of a bond to one of its atoms is too low, by up to about half where that atom is much the lighter.", "search": "The learned potential PET-MAD relaxed 112 starts, which were made by docking it at random sites. It then tried 96 changes to the lowest. Another learned potential relaxed 144 more starts. DFT relaxed 4 of the proposed structures.", "known_errors": ["Against 9 binding energies of H, O and small molecules on Ru, Rh and Ir, derived from measurements, the mean absolute error was 0.33 eV (29% of the mean size) in rev-vdW-DF2, 0.49 (43%) in r²SCAN+rVV10, 0.33 (29%) in optB88-vdW and 0.29 (25%) in RPBE. In rev-vdW-DF2, all of them were too strong. RPBE's error is mostly that of NH₃ and two alkanes, which it binds too weakly or not at all. In rev-vdW-DF2, 7 differences between them of over 0.2 eV (0.61 on average) were 25% off, and 100% had the right sign. So rev-vdW-DF2 missed our pass mark (0.2 eV and 25%, with differences under 50% off and 85% right in sign). Trends between faces are barely tested. No measured case had a halogen, a precursor or a large ligand, or was on Mo or a compound.", "A random 75 early fragments were searched again, about three times as hard and from another seed. In rev-vdW-DF2 that found a state over 0.1 eV lower (3% of a mean formation energy) in 6 of them, by at most 0.8 eV. The larger ones among them had had about 50 to 65 starts on PET-MAD, where later ones have 112."], "first_starts_that_became_something_else_on_PET-MAD": {"CF3C(O)CC(CF)O* + F*": 32, "CF2C(O)CC(CF2)O* + F*": 7, "CF2C(O)CC(CF)O* + 2 F*": 5, "cyclo[C(C(CF3)(O))C(O)CF2]*": 3, "others": 10}, "formation_energy_eV": {"reaction": "2 H2O(g) + 5 CH4(g) + 5 HF(g) → CF2C(O)CC(CF3)O* + 14.5 H2(g)", "rev-vdW-DF2": 8.36, "r²SCAN+rVV10": 9.07, "optB88-vdW": 7.92, "RPBE": 11.08, "range": "3.16 eV, 35% of their mean size (1.15 eV without RPBE)", "signs": "agree"}, "in_rev-vdW-DF2": {"bonded": "O to 1 Al (×2); C to 1 Al and 1 Cu; C to 1 Al", "bonds_to_the_slab_Å": {"O1–Al(s)": [1.84], "C3–Al(s)": [2.13], "C3–Cu(s)": [2.16], "O5–Al(s)": [1.79], "C10–Al(s)": [2.25]}, "own_bonds_Å": {"O1–C2": 1.3, "C2–C3": 1.45, "C3–C4": 1.38, "C4–O5": 1.31, "C4–C6": 1.53, "C6–F7": 1.35, "C6–F8": 1.35, "C6–F9": 1.35, "C2–C10": 1.47, "C10–F11": 1.37, "C10–F12": 1.36}, "bader_charge_e": -2.46, "bader_charges_e": {"O1": -1.31, "C2": 0.72, "C3": -0.59, "C4": 0.69, "O5": -1.33, "C6": 1.77, "F7": -0.61, "F8": -0.62, "F9": -0.62, "C10": 0.73, "F11": -0.63, "F12": -0.64}, "work_function_eV": {"clean": 4.58, "with_it": 5.04}, "d_band_centre_of_the_bonded_atoms_when_clean_eV": -3.3, "largest_move_of_a_slab_atom_Å": 0.37, "poses_and_their_eV_above_it_on_the_structures_mesh": [["O to 1 Al (×2); C to 1 Al and 1 Cu; C to 1 Al", 0.0], ["O to 1 Al (×2); C to 1 Al and 1 Cu", 0.05]], "structure_Å": "O1 0.00 0.00 1.32; C2 0.50 1.16 1.63; C3 -0.16 2.38 1.20; C4 -0.52 3.43 2.02; O5 -0.96 4.60 1.60; C6 -0.55 3.35 3.55; F7 0.34 4.20 4.09; F8 -1.78 3.69 4.00; F9 -0.28 2.11 4.01; C10 1.90 1.18 2.04; F11 2.25 2.26 2.82; F12 2.32 0.04 2.67; Al(s) -1.27 -0.19 0.00; Al(s) 0.78 2.70 -0.68; Cu(s) -1.72 2.24 -0.29; Al(s) -1.47 5.07 -0.05; Al(s) 3.06 1.53 0.15"}, "run_times": ["a search for a fragment's poses with the learned potential PET-MAD (108 atoms): 1,273 s on 16 vCPUs (AMD EPYC).", "relaxations with a learned potential, and not DFT (108 atoms): 52 s on one shared H100.", "rev-vdW-DF2 relaxation of a slab, 5 runs (96 to 108 atoms): 142 to 492 s each on 16 vCPUs (AMD EPYC, Intel Xeon).", "rev-vdW-DF2 single point on a slab, with a search for lower electronic states, 4 runs (96 to 108 atoms): 40 to 473 s each on 16 vCPUs (AMD EPYC, Intel Xeon).", "r²SCAN+rVV10 single point on a slab, with a search for lower electronic states, 2 runs (96 to 108 atoms): 136 to 160 s each on 16 vCPUs (AMD EPYC, Intel Xeon).", "optB88-vdW single point on a slab, with a search for lower electronic states, 2 runs (96 to 108 atoms): 31 to 113 s each on 16 vCPUs (AMD EPYC, Intel Xeon).", "RPBE single point on a slab, with a search for lower electronic states, 2 runs (96 to 108 atoms): 27 to 46 s each on 16 vCPUs (AMD EPYC).", "rev-vdW-DF2 force constants of an adsorbate by finite differences in the DFT code, 2 runs (108 atoms): 1,058 to 1,466 s each on 16 vCPUs (AMD EPYC, Intel Xeon)."]}